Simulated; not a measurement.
{"formula": "BaSc2S4", "space_group": "Pnma", "property": "effective masses", "method": {"name": "r²SCAN without spin–orbit coupling or phonons, as the bare bands' conductivity masses, averaged over each edge's carriers at 300 K", "program": "The DFT code and BoltzTraP2 26.3.1", "known_error": "In our tests against HSE06 with spin–orbit coupling, r²SCAN's mean masses were 8% off for the electrons of 12 semiconductors and 13% off for the holes of nine, which were mostly too light."}, "notes": ["A carrier's mass is the harmonic mean over directions.", "The distance to the next band is the least at one k-point, among the states within 0.1 eV of the edge.", "The remaining notes are on the crystal's structure and ground state.", "The gap in r²SCAN is typically 20 to 30% too narrow, by our tests."], "values": {"electron_mass_mₑ": 0.62, "electron_masses_by_direction_mₑ": {"along b": 0.34, "along c": 0.88, "along a": 1.3}, "electron_density_of_states_mass_mₑ": 0.72, "effective_density_of_conduction_states_at_300_K_per_cm3": 1.5e+19, "conduction_bottom_at": "Γ", "distance_to_the_next_conduction_band_eV": 0.21, "hole_mass_mₑ": 0.87, "hole_masses_by_direction_mₑ": {"along a": 0.43, "along c": 1.6, "along b": 2.0}, "hole_density_of_states_mass_mₑ": 1.2, "effective_density_of_valence_states_at_300_K_per_cm3": 3.3e+19, "valence_top_at": "Γ", "distance_to_the_next_valence_band_eV": 0.02}, "structure": {"cell": {"a": 11.963, "b": 3.841, "c": 13.92}, "sites": [["Ba", "4c", 0.2404, 0.25, 0.1651], ["Sc", "4c", 0.0626, 0.25, 0.3929], ["Sc", "4c", 0.0776, 0.25, 0.9002], ["S", "4c", 0.0794, 0.25, 0.5746], ["S", "4c", 0.295, 0.25, 0.8503], ["S", "4c", 0.3824, 0.25, 0.5221], ["S", "4c", 0.475, 0.25, 0.2836]], "relaxed_in": "r²SCAN", "starting_structure": "a calculated one from the Alexandria database"}, "ground_state": {"method": "r²SCAN", "program": "dft", "energy_above_hull_meV_per_atom": 0, "magnetic_order": "none"}, "run_times": {"this_property": ["r²SCAN single point with band energies, 6 runs (28 atoms, 20 k-points): from 20 s (bands at 28 k-points) to 69 s (bands at 320 k-points) on 16 vCPUs (AMD EPYC), summing to 4.3 min.", "BoltzTraP2, band interpolation and Boltzmann transport (28 atoms, 10 bands, 441 irreducible k-points): 14 s on 4 vCPUs (AMD EPYC).", "Together these used 69 vCPU-minutes."]}}